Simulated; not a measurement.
{"formula": "FeTe", "space_group": "Cmme", "property": "magnetocrystalline anisotropy and orbital moments", "method": {"name": "r²SCAN with spin–orbit coupling, by second variation with a local stand-in for r²SCAN's exchange–correlation kernel in the spins' response", "program": "dft", "known_error": "On insulators with first-row d³ or high-spin d⁵ ions in our tests, it missed the measured anisotropy by up to 0.35 meV per magnetic atom."}, "notes": ["The finest k-mesh has 600 points, with 117 empty bands and a smearing of 0.05 eV.", "The remaining notes are on the crystal's structure and ground state.", "In square sheets of Fe in tetrahedra, r²SCAN gives moments that are too large, and often a gap. Real crystals with such sheets are mostly metals, with smaller moments or, as in FeSe and LiFeAs, no magnetic order.", "r²SCAN+rVV10 can choose the wrong magnetic order, or give one to a crystal that really has none."], "caution": "Some of these results are doubtful; see the notes after them.", "structure": {"cell": {"a": 5.499, "b": 5.883, "c": 6.217}, "sites": [["Fe", "4a", 0.25, 0, 0], ["Te", "4g", 0, 0.25, 0.2675]], "relaxed_in": "r²SCAN+rVV10", "starting_structure": "a calculated one from the Materials Project"}, "values": {"anisotropy_constant_MJ_per_m3": null}, "ground_state": {"method": "r²SCAN+rVV10", "program": "dft", "energy_above_hull_meV_per_atom": 0, "magnetic_order": "antiferromagnetic"}, "notes_on_the_results": {"notes": ["None of the figures below is given as a value, since r²SCAN gives its sheets of Fe a gap and moments that are probably false, and with those it orders FeTe at ten times its measured temperature.", "Spin–orbit coupling is added to the collinear state by second variation. In r²SCAN the spin moments within atomic spheres are Fe ±3.06 μB. Without spin–orbit coupling, and on a rough k-mesh, the gap is about 0.6 eV.", "The easiest direction comes out as a. Spins along b cost 0.097 meV per magnetic atom more, and along c, the hardest, 0.609. The barrier between the first two is K = 0.310 MJ/m³, to within about 0.021 from the k-points and their smearing. In our tests on insulators semilocal functionals have missed by as much as this K, so which direction is easiest is in some doubt.", "In meV per magnetic atom, the energy along b less that along a is made of −0.052 from spin–orbit coupling in second variation and +0.149 from the dipolar fields of every atom's moment, an anion's too (without a sample's shape). Half the change in each element's spin–orbit energy is Fe −0.005, Te −0.058. That splits what two elements cause together equally between them, and would add up to the first part if second order were exact.", "Orbital moments within atomic spheres, in second variation, with the spins along a and then along b, and positive where parallel to the atom's spin: Fe 0.098 and 0.090 μB.", "In the calculated order, spins are parallel out to 2.75 Å, and opposed in all of the Fe–Fe pairs at 2.94 Å and in all at 4.03 Å. The real crystal's pattern can be another.", "The remaining notes are on the crystal's structure and ground state.", "The crystal's relaxation began in space group P4/nmm with 4 atoms in the primitive cell, and didn't keep that symmetry.", "Only estimates put some other structures of this formula higher, so one may still be lower. They rest partly on a stored DFT result in the DFT code's r²SCAN, shifted by a fit to the scale of the DFT code's r²SCAN+rVV10, and partly on a structure that a learned potential relaxed, and DFT didn't."]}, "run_times": {"this_property": ["r²SCAN single point with force-theorem magnetic anisotropy (8 atoms, 75 k-points, spin-polarised): 47 s on 4 vCPUs (AMD EPYC).", "r²SCAN single point with force-theorem magnetic anisotropy (8 atoms, 75 k-points, 600-point k-mesh for the non-self-consistent bands, spin-polarised): 62 s on 16 vCPUs (AMD EPYC).", "pymatgen, Ewald sums of magnetic dipoles: 1 s on 4 vCPUs (Intel Xeon).", "Together these used 20 vCPU-minutes."]}}